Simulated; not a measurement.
{"formula": "RbLiMnSe2", "space_group": "I-4m2", "property": "magnetic ordering temperature, exchange couplings and magnons", "method": {"name": "r²SCAN linear response, with a classical Monte Carlo", "program": "The DFT code and UppASD 6.0.2", "known_error": "On insulators it came within a fifth of the measured ordering temperature for 10 of 16 in our first test, but within a quarter for only 3 of 11 in a second, where it gave 0.5 to 5 times the measured one."}, "notes": ["The spins are turned slightly, with all the electrons free to relax, and the energy is mapped on E = −Σ J e·e over pairs of unit vectors, so a positive J favours parallel spins.", "The response is on a k-mesh of 90 points, with 112 empty bands and a smearing of 0.05 eV.", "The Curie–Weiss temperature is much rougher than an ordering temperature, and can have the wrong sign where couplings compete.", "A coupling's neighbours are the number of such pairs that an atom of its first site has, on average.", "With the same couplings, quantum spins S would have mean-field and Curie–Weiss temperatures (S + 1)/S times as large as these classical ones.", "For Cr, Mn, Fe and Ni, r²SCAN's couplings are about 1.1 to 1.7 times too strong (judging by Alaei et al., arXiv:2504.15764). Classical spins order too low, which partly hides that in the temperature.", "The remaining notes are on the crystal's structure and ground state.", "Without a U, the gap in r²SCAN+rVV10 of a compound with moments on an open d shell can be several times too narrow.", "r²SCAN+rVV10 can choose the wrong magnetic order, or give one to a crystal that really has none."], "caution": "Some of these results are doubtful; see the notes after them.", "structure": {"cell": {"a": 4.207, "c": 13.938}, "sites": [["Rb", "2a", 0, 0, 0], ["Li", "2c", 0, 0.5, 0.25], ["Mn", "2d", 0, 0.5, 0.75], ["Se", "4e", 0, 0, 0.3521]], "relaxed_in": "r²SCAN+rVV10", "starting_structure": "a calculated one, made by putting other elements into a structure from the Materials Project or the Crystallography Open Database and relaxing it with the learned potential PET-OMat"}, "values": {"neel_temperature_K": 169, "mean_field_temperature_K": 404, "curie_weiss_temperature_K": -388, "model_keeps_the_order": true, "magnon_bandwidth_meV": 45, "fastest_magnon_speed_km_per_s": 20, "mean_spins_with_what_they_induce_μB": {"Mn": 4.84}, "chief_couplings": [{"pair": "Mn–Mn", "distance_Å": 4.21, "neighbours": 4, "spins": "opposed", "J_meV": -25.2}, {"pair": "Mn–Mn", "distance_Å": 5.95, "neighbours": 4, "spins": "parallel", "J_meV": 0.9}, {"pair": "Mn–Mn", "distance_Å": 7.58, "neighbours": 8, "spins": "half opposed", "J_meV": -0.31}]}, "ground_state": {"method": "r²SCAN+rVV10", "program": "dft", "energy_above_hull_meV_per_atom": 0, "magnetic_order": "antiferromagnetic"}, "notes_on_the_results": {"notes": ["In this calculation it is an insulator.", "All of one atom's couplings add up to: Mn +104 meV. In such a sum each counts as positive where it favours this order. The model fades them out between 7 and 14 Å, and each sum is of the faded ones, though the chief couplings are given whole. In the model, parallel spins lie 102 meV per spin above this order, with the structure held.", "In the model this order is stable against every small turn, so no spiral, canting or other order lies lower.", "In one direction its order has next to no stiffness, since its layers or chains are hardly coupled or since couplings cancel, and a lone layer or chain of such spins never quite orders. So the Monte Carlo's figure is only an estimate: the temperature at which the order spreads across the finite sample that was simulated, or across one of its layers. Whether and where the real crystal orders would depend on its anisotropy and on quantum fluctuations, which are left out.", "The magnons are from linear spin-wave theory without anisotropy. The long waves' speed in the slowest direction couldn't be settled."]}, "run_times": {"this_property": ["r²SCAN single point (10 atoms, 64 k-points, spin-polarised, light settings): 14 s on 4 vCPUs (Intel Xeon).", "r²SCAN single point with exchange couplings (10 atoms, 90 k-points, spin-polarised): 3.2 min on 16 vCPUs (Intel Xeon).", "UppASD, classical Heisenberg Monte Carlo temperature scan with the model's ground state and spin waves (2 spins and 86 couplings per cell, supercells of some thousands of spins): 48 s on 16 vCPUs (Intel Xeon).", "Together these used 66 vCPU-minutes."]}}